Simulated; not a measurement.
{"what": "the F 1s, Si 2p and O 1s XPS lines at a defect", "defect": "a dangling bond on Si, backed by two Si and one O", "passivant": "F", "place": "0.4 Å into the Si from interface 4, the lower (001) face of Si under SiO₂", "stack": "HfO₂/nitrided SiO₂ on Si(001)", "series": ["XPS lines: F on the dangling bonds in a stack of HfO₂/nitrided SiO₂ on Si(001)"], "model": "The clean cell has 291 atoms and is 10.9 × 10.9 Å in the plane. It repeats 16 Å of Si, 6 Å of amorphous SiO₂, 11 Å of amorphous HfO₂ and 6 Å of amorphous SiO₂, with no vacuum. The cell is a periodic stack of 16 Å of Si(001), at its own r²SCAN lattice in the plane, and 11 Å of amorphous HfO₂, of about 9.5 g/cm³, with 6 Å of amorphous SiO₂ between them on each side. Each SiO₂ layer was melted with four N atoms (3.4×10¹⁴ cm⁻²) among its 14 Si, and all ended within about 2 Å of the HfO₂, bonded to both Si and Hf. The band edges are taken as the pure oxides'. The channel's two faces have 24 Si–O and 4 Si–H bonds, and 2 Si–Si between their own atoms. The film has just enough oxygen to close every shell. The learned potentials NEP89 and PET-MAD melted the film and cooled it over about 160 ps, with restraints that kept the faces' chosen bonds, the layers and a small dipole, and kept it from crystallising. It was chosen from several such quenches for a clean gap and a weak field in the channel, in r²SCAN. r²SCAN made and undid 72 defects in it, to let it settle, and relaxed its atoms and its period. A real interface has many local structures, and this is only one model.", "method": "XPS binding energies by ΔSCF in VASP 6.6.1, with plane waves to 420 eV and PAW potentials, in the screened hybrid HSE06, the meta-GGA r²SCAN and the GGA PBEsol, each self-consistent. A binding energy is the total energy with one core electron taken from one atom, less the ground state's, with the atoms held. The valence electrons relax about the hole. The hole is spherical and has no spin, and the other core electrons are frozen, so there are no multiplets, spin–orbit splittings, satellites or widths. The structures were relaxed beforehand in our DFT code's HSE06. The runs have the one k-point (¼, ¼, ¼). The electron leaves the cell, and the hole's periodic images are removed by this study's own solution of Komsa and Pasquarello's model, with the layers' calculated optical permittivities. That leaves a lone hole at its nearest interface, with the thick layer on each side going on for ever, and with any layer of under 8.5 Å between them as it is. No layer has free carriers. The defect has the lowest form that a search found near its site, from starts that were built by rule or proposed by learned potentials. It's named as it was built, and its bonds show what it became. Only a few of the added and near atoms have a hole. Most near ones were picked for a bond to an added atom or for the largest change of their potential in our DFT code, so they aren't typical. Each charge has the spin that a search for lower electronic states found in our DFT code, and keeps it with the hole. Of the charges that stayed at the defect, those given are up to three that HSE06 has lowest as the Fermi level crosses the gap of Si, with the one at its top, and the neutral one of a bare O vacancy. None under −4 was tried, and those over +4 only for some impurities and added protons. The defect's own images are removed by that model too, with static permittivities, and its cell is lined up with the clean stack at the far atoms. The PAW files are F, H, Hf_sv_GW, N, O and Si_GW. VASP's warning from BRMIX comes once, as a charged cell's run starts from neutral atoms' densities, and is harmless there. Where mixing didn't settle, a run went on by direct minimisation, and any error from FEXCP is that first try's.", "known_errors": "Against measurements, this study's HSE06 values (r²SCAN's at metals) were off on average by 0.32 eV (28.4%) in 55 shifts of atoms at interfaces or defects (with the right sign in 50 of the 51 of 0.3 eV or more), 0.33 eV (12.1%) in 16 shifts between layers (with the right sign in 16 of the 16 of 0.3 eV or more) and 0.42 eV (42% of a typical shift of 1 eV) in 38 lines counted from another element's or from a metal's Fermi level. Our marks are 25% with nine right signs in ten for each of the first two groups, and 0.5 eV for the third. By those, the first misses. Without GeO₂'s values, whose miss led us to change Ge's PAW file, the first group was 0.29 eV (26.6%) off, and the first misses. 49 more measured values have no calculated one. A measured peak's assignment to a bonding is itself often inferred, and some were measured on another shell, as Ga's and Ge's 3d. Of the shifts in the first two groups, Si's 36 were 0.20 eV (10.8%) off; O's 12 were 0.50 eV (32.1%) off. As a test of the frozen core, HSE06's shifts between gas molecules were set against all-electron ΔSCF in PySCF: F 1s was, on average over 9 shifts, 0.05 eV (3%) off, mostly too large; Si 2p was, on average over 5 shifts, 0.26 eV (12%) too large; O 1s was, on average over 15 shifts, 0.02 eV (1%) off. In r²SCAN, a cell of twice the area moved six shifts in three clean stacks by up to 0.04 eV (4% of a shift of 1 eV), and a 4 × 4 mesh of k-points by up to 0.01. A shift between two layers includes this model's interface dipole. Its error can only be judged from the band offsets, which have the functional's own error too. Over this study's defects the size checks average 0.02, 0.03 and 0.07 eV at charges 0, ±1 and ±2 (about 9, 3 and 6% of the initial-state changes), though far-reaching forms have none. At ±3 and ±4, where few have one, the correction for the defect's images averages 0.4 eV (25%). No higher charge has one, so those are the least sure. ", "notes": ["A hole and its periodic images can pull an empty level under the filled ones, and the lowest state then has electrons in that level, which sudden photoemission need not put there. Where that happened or was likely, or the run didn't settle, the value is instead that of the state which direct minimisation reaches from the ground state's orbitals, with no empty bands, of which VASP warns. That is so in PBEsol for O140 in the clean stack, O263 in the clean stack and O231 in the clean stack."], "conventions": "A shift is positive where the binding energy is higher, and counts from a layer's mean line in the clean stack: Si 2p from that of the Si and O 1s from that of the amorphous SiO₂ between interfaces 1 and 2. A mean line is that of the layer's regular inner atoms, with their mean initial state and the mean screening of up to three of them. A shift's initial-state part is that of the core's Kohn–Sham level in the ground state, and its final-state part is the rest, which comes from how the hole is screened. Each binding energy is calculated as a difference from the same line in a gas, and put on an absolute scale by the measured F 1s at 694.23 eV in HF (as given in Huang, J. Chem. Theory Comput., 20, 7990, 2024), Si 2p at 107.3 eV in SiH₄ (as given in Ozaki, arXiv:1607.05544, 2016) and O 1s at 539.9 eV in H₂O (as given in Huang, J. Chem. Theory Comput., 20, 7990, 2024). A shift uses no measured value. The valence edge of Si is its bulk's, at the layer's middle in the clean stack, in each functional's own bands, and a crystal's includes spin–orbit coupling. Its distance from this cell's last filled level is our DFT code's, with r²SCAN's for PBEsol. A measurement from the Fermi level is higher by that level's height over the edge. An IAO charge is an atom's charge in our DFT code's intrinsic atomic orbitals, in HSE06, without the hole. Atoms keep their numbers in the clean stack. A depth counts from the plane that divides two layers, which an interface's own atoms can lie on either side of. Interface 1 is the upper (001) face of Si under SiO₂. Interface 2 is the first interface of SiO₂ with HfO₂. Interface 3 is the second interface of SiO₂ with HfO₂. Interface 4 is the lower (001) face of Si under SiO₂. Added atoms follow the last. A change is an atom's binding energy with the defect, less its own in the clean stack. Places in Å count from the defect's centre, with z across the layers.", "mean_lines_of_the_clean_stack": [{"line": "Si 2p", "layer": "Si", "inner_atoms": 61, "of_which_a_hole_counts_in_the_mean": 1, "shift_eV": "the zero", "Si 2p binding energy from the valence edge of Si, eV": {"HSE06": 99.12, "r²SCAN": 99.26, "PBEsol": 99.57}, "standard_deviation_of_their_initial_state_shifts_in_PBEsol_eV": 0.08, "slope_of_the_layer's_initial_state_shifts_along_z_in_PBEsol_eV_per_nm": -0.06, "part of the line that is screening by the other layers, in the continuum model, eV": 0.03}, {"line": "Si 2p", "layer": "amorphous SiO₂ between interfaces 1 and 2", "inner_atoms": 7, "of_which_a_hole_counts_in_the_mean": 3, "shift_eV": {"HSE06": 3.66, "r²SCAN": 3.75, "PBEsol": 3.36}, "Si 2p binding energy from the valence edge of Si, eV": {"HSE06": 102.78, "r²SCAN": 103.01, "PBEsol": 102.93}, "standard_deviation_of_their_initial_state_shifts_in_PBEsol_eV": 0.27, "slope_of_the_layer's_initial_state_shifts_along_z_in_PBEsol_eV_per_nm": -0.08, "part of the line that is screening by the other layers, in the continuum model, eV": -0.56}, {"line": "O 1s", "layer": "amorphous SiO₂ between interfaces 1 and 2", "inner_atoms": 15, "of_which_a_hole_counts_in_the_mean": 3, "shift_eV": "the zero", "O 1s binding energy from the valence edge of Si, eV": {"HSE06": 531.75, "r²SCAN": 532.05, "PBEsol": 532.21}, "standard_deviation_of_their_initial_state_shifts_in_PBEsol_eV": 0.22, "slope_of_the_layer's_initial_state_shifts_along_z_in_PBEsol_eV_per_nm": -0.08, "part of the line that is screening by the other layers, in the continuum model, eV": -0.54}, {"line": "O 1s", "layer": "amorphous HfO₂", "inner_atoms": 31, "of_which_a_hole_counts_in_the_mean": 3, "shift_eV": {"HSE06": -1.16, "r²SCAN": -1.21, "PBEsol": -1.13}, "O 1s binding energy from the valence edge of Si, eV": {"HSE06": 530.59, "r²SCAN": 530.84, "PBEsol": 531.08}, "standard_deviation_of_their_initial_state_shifts_in_PBEsol_eV": 0.3, "slope_of_the_layer's_initial_state_shifts_along_z_in_PBEsol_eV_per_nm": 0.18, "part of the line that is screening by the other layers, in the continuum model, eV": 0.01}, {"line": "Si 2p", "layer": "amorphous SiO₂ between interfaces 3 and 4", "inner_atoms": 9, "of_which_a_hole_counts_in_the_mean": 3, "shift_eV": {"HSE06": 3.77, "r²SCAN": 3.86, "PBEsol": 3.47}, "Si 2p binding energy from the valence edge of Si, eV": {"HSE06": 102.89, "r²SCAN": 103.12, "PBEsol": 103.05}, "standard_deviation_of_their_initial_state_shifts_in_PBEsol_eV": 0.35, "slope_of_the_layer's_initial_state_shifts_along_z_in_PBEsol_eV_per_nm": 0.25, "part of the line that is screening by the other layers, in the continuum model, eV": -0.54}, {"line": "O 1s", "layer": "amorphous SiO₂ between interfaces 3 and 4", "inner_atoms": 15, "of_which_a_hole_counts_in_the_mean": 3, "shift_eV": {"HSE06": 0.31, "r²SCAN": 0.31, "PBEsol": 0.29}, "O 1s binding energy from the valence edge of Si, eV": {"HSE06": 532.06, "r²SCAN": 532.36, "PBEsol": 532.5}, "standard_deviation_of_their_initial_state_shifts_in_PBEsol_eV": 0.26, "slope_of_the_layer's_initial_state_shifts_along_z_in_PBEsol_eV_per_nm": 0.25, "part of the line that is screening by the other layers, in the continuum model, eV": -0.55}], "the_same_atoms_in_the_clean_stack": [{"atom": "Si6", "place": "0.4 Å into the Si from interface 4", "bonds_angstrom": {"H116": 1.485, "O109": 1.654, "Si16": 2.359, "Si9": 2.36}, "iao_charge": 0.69, "Si 2p shift, eV": {"HSE06": 1.22, "r²SCAN": 1.27, "PBEsol": 1.1}, "parts_of_PBEsol's_shift_eV": {"initial_state": 0.5, "final_state": 0.6}}, {"atom": "O109", "place": "0.1 Å into the Si from interface 4", "bonds_angstrom": {"Si3": 1.649, "Si6": 1.654}, "bond_angles_degrees": [139], "iao_charge": -0.88, "O 1s shift, eV": {"HSE06": -0.9, "r²SCAN": -0.88, "PBEsol": -0.86}, "parts_of_PBEsol's_shift_eV": {"initial_state": 0.1, "final_state": -0.96}}], "with_the_defect": [{"charge": "0", "net_spin_moment_mu_B": 0, "Fermi levels at which our DFT code's HSE06 has it lowest of the charges that stayed at the defect, in eV over the valence edge of Si where that layer comes nearest, in a gap of 1.13 eV": [0.0, 1.13], "place": "0.2 Å into the amorphous SiO₂ from interface 4", "new_bonds_angstrom": {"Si6–F292": 1.6}, "atoms_with_a_hole": [{"atom": "F292", "which": "added", "place": "0.9 Å into the amorphous SiO₂ from interface 4", "bonds_angstrom": {"Si6": 1.596}, "iao_charge": -0.54, "F 1s binding energy from the valence edge of Si, eV": {"HSE06": 685.35, "r²SCAN": 685.69, "PBEsol": 685.76}}, {"atom": "Si6", "which": "bonded to the added F", "place": "0.5 Å into the Si from interface 4", "bonds_angstrom": {"F292": 1.596, "O109": 1.638, "Si16": 2.351, "Si9": 2.354}, "iao_charge": 1.15, "Si 2p shift, eV": {"HSE06": 2.08, "r²SCAN": 2.11, "PBEsol": 1.87}, "parts_of_PBEsol's_shift_eV": {"initial_state": 1.13, "final_state": 0.74}, "change_eV": {"HSE06": 0.86, "r²SCAN": 0.84, "PBEsol": 0.77}, "parts_of_PBEsol's_change_eV": {"initial_state": 0.63, "final_state": 0.14}}, {"atom": "O109", "which": "2.0 Å from the defect's centre", "place": "0.1 Å into the Si from interface 4", "bonds_angstrom": {"Si6": 1.638, "Si3": 1.655}, "bond_angles_degrees": [139], "iao_charge": -0.88, "O 1s shift, eV": {"HSE06": -0.74, "r²SCAN": -0.71, "PBEsol": -0.71}, "parts_of_PBEsol's_shift_eV": {"initial_state": 0.22, "final_state": -0.93}, "change_eV": {"HSE06": 0.16, "r²SCAN": 0.16, "PBEsol": 0.15}, "parts_of_PBEsol's_change_eV": {"initial_state": 0.12, "final_state": 0.03}}], "near_atoms_angstrom": {"Si6": [0.27, 0.28, 0.7], "F292": [-0.27, -0.28, -0.7], "O109": [1.41, 1.39, 0.33], "Si9": [1.27, -1.46, 1.93], "Si16": [-1.47, 1.25, 1.94], "Si3": [2.41, 2.45, 1.1], "O257": [-0.09, -2.94, -2.14], "O111": [2.26, -2.89, -0.94], "Si1": [2.87, -2.49, 0.53], "Si7": [-2.68, 2.75, 0.61], "O117": [-3.25, 2.13, -0.8], "Si234": [1.49, -2.84, -2.34], "O241": [1.77, -1.58, -3.31], "Si21": [-2.84, -0.18, 3.21], "Si24": [-0.23, 2.62, 3.41], "Si17": [2.53, -0.21, 3.5], "Si22": [-0.14, -2.85, 3.25], "O115": [-2.45, -3.53, -0.96], "O119": [-0.55, -1.05, -4.44]}, "PBEsol's initial-state changes of the near atoms' lines, with no hole, eV": {"Si6 2p": 0.63, "O109 1s": 0.12, "Si9 2p": 0.0, "Si16 2p": 0.0, "Si3 2p": 0.06, "O257 1s": -0.08, "O111 1s": 0.0, "Si1 2p": 0.04, "Si7 2p": 0.03, "O117 1s": 0.0, "Si234 2p": -0.03, "O241 1s": -0.05, "Si21 2p": 0.01, "Si24 2p": 0.02, "Si17 2p": 0.02, "Si22 2p": 0.01, "O115 1s": -0.02, "O119 1s": -0.04}}], "agreement_of_the_functionals_on_the_changes": {"margin": 0.1, "all methods": {"on_each_atom's_sign": {"agree": 2, "disagree": 0}, "on_each_pair's_order": {"agree": 1, "disagree": 0}}, "r²SCAN against HSE06": {"on_each_atom's_sign": {"agree": 2, "disagree": 0}, "on_each_pair's_order": {"agree": 1, "disagree": 0}, "mean_difference": -0.01, "mean_absolute_difference_as_percent_of_the_mean_size": 2.0, "mean_absolute_difference_in_changes_between_atoms_as_percent_of_their_mean_size": 2.9}, "PBEsol against HSE06": {"on_each_atom's_sign": {"agree": 2, "disagree": 0}, "on_each_pair's_order": {"agree": 1, "disagree": 0}, "mean_difference": -0.05, "mean_absolute_difference_as_percent_of_the_mean_size": 9.8, "mean_absolute_difference_in_changes_between_atoms_as_percent_of_their_mean_size": 11.4}}, "median minutes for one hole on 32 CPUs, with each functional starting from the last one's orbitals": {"PBEsol": 8.3, "r²SCAN": 10.1, "HSE06": 57.8}, "run_times": ["single points of the ground state in VASP, in PBEsol, then r²SCAN, then HSE06, 2 runs (291 atoms): 6,406 to 6,772 s each on 32 vCPUs (AMD EPYC).", "single points with a core hole in VASP, in PBEsol, then r²SCAN, then HSE06, 21 runs (291 atoms): 2,937 to 7,104 s each on 32 vCPUs (AMD EPYC, Intel Xeon).", "single points with a core hole and no empty bands in VASP, from PBEsol's ground state, in PBEsol, 3 runs (291 atoms): 565 to 621 s each on 32 vCPUs (Intel Xeon)."]}